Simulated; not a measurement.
{"material": "rutile TiO₂ with 1 Mg for Ti and 2 interstitial H in 16 formula units, in the lowest arrangement found, stress-free", "wanted": "its permittivity, soft modes and gap, as a capacitor's dielectric", "series": ["rutile TiO₂ with 1 Mg for Ti in 16 formula units, made neutral, in the lowest arrangement found, stress-free: what makes it neutral changes", "rutile TiO₂ with n times 1 Mg for Ti and 2 interstitial H, in the lowest arrangement found, stress-free: the share changes", "rutile TiO₂ with 1 M for Ti and 2 interstitial H in 16 formula units, in the lowest arrangement found, stress-free: M changes"], "method": "Plane-wave PAW DFT in VASP 6.6.1 (a patched build, r10), at 0 K and without spin, in a neutral periodic cell, Ti₁₅MgH₂O₃₂. It has a cutoff of 600 eV, mostly the GW potentials, a correction for Pulay stress, and 8 k-points, moved a quarter of a step off Γ. The learned potential PET-MAD relaxed all 294 distinct arrangements of the added and missing atoms. It then searched for distortions from 222 shaken starts, and PBEsol relaxed its lowest 6 minima and went on from the lowest. The arrangements had two searches, of which the second and longer favoured symmetric ones, and replaced the first only if PBEsol put it 3 meV per formula unit lower. Each functional relaxed the atoms and the lattice itself, and went on downhill wherever a vibration at Γ was unstable, alone or with a strain, whose stiffness was taken from the learned potential. So only distortions with this cell's period were tried. Force constants are by central differences: along all 147 directions in PBEsol, and along the soft and polar ones (18 in r²SCAN+rVV10 and 20 in the LDA) in the others, with PBEsol's between the rest. Optical permittivities and Born charges are by perturbation theory, which VASP doesn't have for meta-GGAs. So each permittivity that is labelled r²SCAN+rVV10 has that functional's structure and forces, but PBEsol's optical part and Born charges on that structure. For fields of 1 MV/cm, the atoms are relaxed at fixed strain under the field's forces on their zero-field Born charges, with the symmetry that the field leaves. Gaps are on a finer mesh through Γ. A hybrid's is for the r²SCAN+rVV10 structure, as PBEsol's gap there plus the hybrid's change from it on a coarse mesh. The dielectric-dependent hybrid is PBE0 with its share of exact exchange set to 1 over PBEsol's mean optical permittivity there.", "definitions": "Permittivities are relative and at fixed strain, for one domain with classical ions at 0 K, and have no part from moving walls, hopping defects or carriers. a, b and c are the conventional axes of the ideal rutile structure, as this cell deforms them. Where it shears them, values along a, b and c are along the three perpendicular directions that lie nearest to them. A mean is a third of the trace. A numerical range is for every force constant being 0.1 eV/Å² stiffer or softer, and a permittivity is given as over a value where a direction that carries a dipole is too flat to resolve. The permittivity between two fields is the change in electric displacement over the change in field, each applied to the relaxed cell. An axis's soft mode is the lowest transverse vibration that gives at least a tenth of the ions' permittivity along it, or else the one that gives most. Where several give about a tenth, a slight change in the forces can change which that is. A negative frequency is an imaginary one. A polar distortion is one that allows a polarisation which the ions on their ideal sites wouldn't, and may be only a dopant's off-centring. Shifts are from the nearest ideal sites, less the anions' mean shift. Their polarisation has no part from the electrons, and includes that of the atoms that move around a dopant or vacancy, which isn't ferroelectricity. Space groups hold within 0.012 Å, and coordinations are Hoppe's effective ones. A cell's framework is the bonds of the cations on Ti's sites, up to 1.3 times each one's mean length. The cell counts as its phase while it keeps most of the ideal framework's bonds, gains few others, and keeps roughly its shape, so it may be tilted, distorted, or rebuilt around a dopant.", "known_errors": ["Against measurements, where the first method is judged by marks that were set beforehand. In these checks alone, a cell with any polar distortion counts as having a 1/ε of 0, since none of the measured crystals is ferroelectric.", "1/ε of rutile, anatase, SnO₂ and GeO₂ at room temperature, in r²SCAN+rVV10, PBEsol and the LDA: 7 values are off by a mean 27%, 31% and 21%, or with signs −23%, −31% and −19% (mark 20%). That misses.", "1/ε of rutile, titanates and BaZrO₃ under 50 K, in r²SCAN+rVV10, PBEsol and the LDA: 6 values are off by a mean 32%, 49% and 31%, or with signs −27%, −49% and −2.7% (mark 20%). That misses.", "1/ε between undoped oxides or their axes, in r²SCAN+rVV10, PBEsol and the LDA: 20 changes are off by 23%, 24% and 26% of their mean size (mark 50%); the sign is right in 20, 20 and 20 of 20 (mark 80%). That passes. Scored again afterwards, with each polar cell's own permittivity: 20 changes are off by 24%, 26% and 26% of their mean size; the sign is right in 20, 19 and 20 of 20.", "1/ε with doping or alloying, in rutile, perovskites and MgO, where Al in rutile has only a sign, in r²SCAN+rVV10, PBEsol and the LDA: 7 changes are off by 132%, 122% and 136% of their mean size (mark 50%); the sign is right in 8, 5 and 7 of 10 (mark 80%). That misses. Scored again afterwards, with each polar cell's own permittivity: 7 changes are off by 62%, 72% and 63% of their mean size; the sign is right in 8, 6 and 7 of 10.", "SrTiO₃'s permittivity between ±1 MV/cm at room temperature, from a fit that is probably extrapolated, and which of two directions in rutile a field lowers more, in r²SCAN+rVV10, PBEsol and the LDA: 1 value is off by 39%, 54% and 17%, or with signs 39%, 54% and 17% (mark 30%); the sign is right in 1, 1 and 1 of 1 (mark 100%). That misses.", "Undoped oxides' soft modes at room temperature, in r²SCAN+rVV10, PBEsol and the LDA: 11 values are off by a mean 17%, 27% and 15%, or with signs −14%, −27% and −9% (mark 15%). That misses.", "Undoped oxides' lattice constants at room temperature, in r²SCAN+rVV10, PBEsol and the LDA: 12 values are off by a mean 0.2%, 0.3% and 1.2%, or with signs −0.2%, −0.3% and −1.2% (mark 0.5%). That passes.", "Undoped oxides' optical permittivity, which for the first method is PBEsol's on its structure, in r²SCAN+rVV10, PBEsol and the LDA: 7 values are off by a mean 15%, 16% and 15%, or with signs 15%, 16% and 15% (mark 10%). That misses.", "Undoped oxides' gaps, mostly optical ones, in HSE06, the dielectric-dependent hybrid, r²SCAN+rVV10, PBEsol and the LDA: 18 values are off by a mean 8%, 6%, 29%, 42% and 40%, or with signs −2.6%, 3.0%, −29%, −42% and −40% (mark 10%); 11 changes are off by 38%, 20%, 38%, 48% and 43% of their mean size (mark 50%); the sign is right in 10, 11, 10, 9 and 10 of 11 (mark 80%). That passes.", "Undoped rutile TiO₂ is much too soft here. Its permittivity in r²SCAN+rVV10 is about 270 along a and 440 along c, against a measured 90 and 167 at room temperature, and 115 and 251 at 4 K (Samara and Peercy). So it probably turns polar too readily with strain or dopants. In PBEsol even the stress-free crystal distorts, by its vibration at (½, ½, ¼), which the real one doesn't.", "A ferroelectric cell's permittivity is that of one frozen domain. So a dopant or strain that makes it more polar can lower it here, and yet raise it at room temperature, by bringing the Curie point nearer. No such permittivity has a check against measurements.", "A finer k-mesh moved a soft mode's force constant by up to 0.1 eV/Å² in rutile, anatase and SrTiO₃, which is about 3% of a permittivity of 100, and 30% of one of 1,000. Equivalent axes can differ by as much. Four cases were repeated whole on finer meshes, which moved their gaps by under 1%.", "In the first 63 repeats in Quantum ESPRESSO, with other potentials, PBEsol's 1/ε differed by a median 3%. Soft crystals differed more: KTaO₃'s permittivity was about 330 here and 2,500 there, and BaO's 109 and 75.", "A doped cell is one arrangement, and not an average over them. So the arrangement, and the cell's shape, can decide the sign of a change, and of a trend with the share.", "The learned potential slightly favours polar forms. Of the first 135 cells that were searched again from another seed, two ended lower, by 1 and 4 meV per formula unit. "], "doubts": ["Some of these results are doubtful; see the notes after them."], "static_permittivity_along_a_b_c": {"r²SCAN+rVV10": [136, 111, 333], "PBEsol": [182, 133, 770], "LDA": [112, 86.0, 215]}, "mean_static_permittivity": {"r²SCAN+rVV10": 194, "PBEsol": 362, "LDA": 137}, "principal_static_permittivities": {"r²SCAN+rVV10": [108, 139, 334], "PBEsol": [126, 187, 770], "LDA": [84.8, 113, 215]}, "optical_permittivity_along_a_b_c": {"PBEsol on the r²SCAN+rVV10 structure": [6.7, 6.61, 7.96], "PBEsol": [6.65, 6.57, 7.93], "LDA": [6.8, 6.69, 8.01]}, "along c (the most polarisable axis in PBEsol)": {"static_permittivity's_numerical_range": {"r²SCAN+rVV10": [291, 400], "PBEsol": [540, 1700], "LDA": [202, 230]}, "permittivity_between_fields_of_±1_MV_per_cm": {"r²SCAN+rVV10": 210, "PBEsol": 270, "LDA": 183}, "polarisation_gained_in_each_field_uC_per_cm2": {"r²SCAN+rVV10": [18.49, 18.49], "PBEsol": [21.12, 26.45], "LDA": [16.12, 16.12]}, "energy_stored_in_each_field_J_per_cm3": {"r²SCAN+rVV10": [8.01, 8.01], "PBEsol": [8.84, 9.02], "LDA": [7.52, 7.52]}}, "soft_mode_along_a_b_c_per_cm": {"r²SCAN+rVV10": [70, 142, 49], "PBEsol": [60, 60, 32], "LDA": [77, 149, 73]}, "its_share_of_the_ions'_permittivity": {"r²SCAN+rVV10": [0.24, 0.33, 0.43], "PBEsol": [0.36, 0.1, 0.69], "LDA": [0.11, 0.17, 0.21]}, "the_cell's_lowest_and_highest_optical_vibration_per_cm": {"PBEsol": [32, 3254]}, "gap_eV": {"r²SCAN+rVV10": 2.41, "PBEsol": 2.07, "LDA": 2.07, "HSE06": 3.61, "dielectric-dependent hybrid": 3.33}, "dielectric-dependent_hybrid's_share_of_exact_exchange": 0.141, "space_group": {"r²SCAN+rVV10": "P-1", "PBEsol": "P1, with a polar distortion", "LDA": "P-1"}, "a_b_c_A": {"r²SCAN+rVV10": [4.672, 4.547, 2.956], "PBEsol": [4.682, 4.551, 2.947], "LDA": [4.649, 4.49, 2.925]}, "angles_deg": {"r²SCAN+rVV10": [90.1, 89.9, 89.5], "PBEsol": [90.1, 89.9, 89.5], "LDA": [90.1, 89.9, 89.5]}, "volume_per_formula_unit_A3": {"r²SCAN+rVV10": 31.4, "PBEsol": 31.4, "LDA": 30.53}, "mean_polar_shift_of_Ti_along_a_b_c_A": {"r²SCAN+rVV10": [0.0, 0.0, 0.0], "PBEsol": [0.001, 0.0, 0.007], "LDA": [0.0, 0.0, 0.0]}, "polarisation_of_the_ions'_shifts_by_formal_charges_uC_per_cm2": {"r²SCAN+rVV10": 0.0, "PBEsol": 1.4, "LDA": 0.0}, "what_explains_them_in_r²SCAN+rVV10": {"by_element": {"Ti": {"mean_bond_A": 1.949, "shortest_bond_A": 1.819, "coordination": 5.8, "largest_shift_A": 0.18, "mean_PBEsol_born_charge_along_a_b_c_e": [5.94, 5.77, 7.26]}, "Mg": {"mean_bond_A": 2.043, "shortest_bond_A": 2.03, "coordination": 6.0, "largest_shift_A": 0.0, "mean_PBEsol_born_charge_along_a_b_c_e": [2.41, 2.49, 2.51]}, "O": {"largest_shift_A": 0.26, "mean_PBEsol_born_charge_along_a_b_c_e": [-2.9, -2.83, -3.51]}, "H": {"mean_bond_A": 0.979, "shortest_bond_A": 0.979, "coordination": 1.0, "largest_shift_A": 0.25, "mean_PBEsol_born_charge_along_a_b_c_e": [0.61, 0.72, 0.48]}}, "framework's_bonds": {"ideal": 96, "lost": 0, "new": 0}, "valence_edge": {"over_the_mean_potential_at_the_oxygen_cores_eV": 122.63, "elements'_shares": {"O": 0.97}}, "conduction_edge": {"over_the_mean_potential_at_the_oxygen_cores_eV": 125.04, "elements'_shares": {"Ti": 0.95, "O": 0.05}}}, "changes": {"from": "rutile TiO₂, stress-free", "1000 over the mean static permittivity": {"r²SCAN+rVV10": 2.1, "PBEsol": 0.7, "LDA": 3.2, "methods_agree_on_the_sign": "yes"}, "the permittivity between fields of ±1 MV/cm along the most polarisable axis": {"r²SCAN+rVV10": -94.0, "PBEsol": -145.0, "LDA": -89.0, "methods_agree_on_the_sign": "yes"}, "the gap, in eV": {"r²SCAN+rVV10": 0.2, "PBEsol": 0.2, "LDA": 0.23, "HSE06": 0.21, "dielectric-dependent hybrid": 0.33, "methods_agree_on_the_sign": "yes"}}, "r²SCAN+rVV10_structure": {"cell_A": [[4.697, 4.565, 5.912], [4.689, 4.571, -5.911], [-4.655, 4.529, -5.917]], "fractional_positions": {"Ti": "0.1325 0.3725 0.0068; 0.9996 0.9906 0.0108; 0.3750 0.1250 0.0000; 0.1440 0.8790 0.5099; 0.0020 0.5212 0.4849; 0.3750 0.6250 0.5000; 0.2448 0.2397 0.5089; 0.6060 0.3710 0.4901; 0.5052 0.0103 0.4911; 0.2381 0.7597 0.9869; 0.6175 0.8775 0.9932; 0.5119 0.4903 0.0131; 0.8750 0.6250 0.0000; 0.7504 0.2594 0.9892; 0.7480 0.7288 0.5151", "Mg": "0.8750 0.1250 0.5000", "O": "0.1117 0.0902 0.5109; 0.2283 0.2829 0.6957; 0.4784 0.0315 0.6971; 0.0205 0.4679 0.3044; 0.1032 0.5918 0.0120; 0.2716 0.2185 0.3029; 0.1428 0.1617 0.9820; 0.3529 0.3426 0.0099; 0.6072 0.0883 0.0180; 0.0251 0.9622 0.8133; 0.2662 0.7216 0.8006; 0.1492 0.6597 0.4891; 0.3549 0.8424 0.5098; 0.5208 0.4698 0.8010; 0.2292 0.7802 0.1990; 0.3951 0.4076 0.4902; 0.6008 0.5903 0.5109; 0.7724 0.2163 0.8043; 0.4838 0.5284 0.1994; 0.6383 0.1598 0.4891; 0.8663 0.3402 0.5375; 0.7249 0.2878 0.1867; 0.9776 0.0337 0.1957; 0.7295 0.7821 0.6956; 0.9798 0.5356 0.6956; 0.5217 0.9671 0.3043; 0.3971 0.9074 0.9901; 0.7702 0.7144 0.3044; 0.6468 0.6582 0.9880; 0.8530 0.8407 0.0124; 0.8970 0.4093 0.9876; 0.8837 0.9098 0.4625", "H": "0.9512 0.2734 0.6877; 0.7988 0.9766 0.3123"}}, "notes_on_the_results": {"doubts": ["In PBEsol a vibration that carries a dipole is so soft that the static permittivity along c (the most polarisable axis in PBEsol) is uncertain by more than 20%.", "The functionals differ more than twofold on the static permittivity along c (the most polarisable axis in PBEsol).", "The cell has a polar distortion in PBEsol but not in r²SCAN+rVV10 and the LDA, so their static permittivities lie on opposite sides of a polar instability.", "In PBEsol the cell is polar, so its permittivity may be a frozen ferroelectric's, and far from that at room temperature."]}, "run_times": ["a search with the learned potential PET-MAD, 2 runs (50 atoms): 425 to 519 s each on 16 vCPUs (AMD EPYC, Intel Xeon).", "a search with the learned potential PET-MAD, 2 runs (50 atoms): 424 to 544 s each on 32 vCPUs (AMD EPYC).", "PBEsol relaxation in VASP, 15 runs (50 atoms): 152 to 1,296 s each on 32 vCPUs (AMD EPYC, Intel Xeon).", "PBEsol forces on displaced atoms in VASP, 38 runs (50 atoms): 1,227 to 3,187 s each on 32 vCPUs (AMD EPYC, Intel Xeon).", "r²SCAN+rVV10 relaxation in VASP, 4 runs (50 atoms): 806 to 2,003 s each on 32 vCPUs (AMD EPYC).", "PBEsol permittivity and Born charges by perturbation theory in VASP, 3 runs (50 atoms): 1,775 to 3,448 s each on 32 vCPUs (AMD EPYC).", "r²SCAN+rVV10 forces on displaced atoms in VASP, 17 runs (50 atoms): 903 to 2,557 s each on 32 vCPUs (AMD EPYC, Intel Xeon).", "r²SCAN+rVV10 relaxation under constant forces in VASP, 3 runs (50 atoms): 1,551 to 2,296 s each on 32 vCPUs (AMD EPYC, Intel Xeon).", "r²SCAN+rVV10 levels on a fine mesh in VASP (50 atoms): 998 s on 32 vCPUs (AMD EPYC).", "PBEsol relaxation under constant forces in VASP, 3 runs (50 atoms): 426 to 1,272 s each on 32 vCPUs (AMD EPYC, Intel Xeon).", "PBEsol levels on a fine mesh in VASP, 3 runs (50 atoms): 858 to 1,022 s each on 32 vCPUs (AMD EPYC).", "LDA relaxation in VASP, 2 runs (50 atoms): 414 to 1,114 s each on 32 vCPUs (AMD EPYC).", "LDA forces on displaced atoms in VASP, 9 runs (50 atoms): 309 to 2,158 s each on 32 vCPUs (AMD EPYC, Intel Xeon).", "LDA permittivity and Born charges by perturbation theory in VASP (50 atoms): 3,376 s on 32 vCPUs (AMD EPYC).", "LDA relaxation under constant forces in VASP (50 atoms): 808 s on 32 vCPUs (Intel Xeon).", "LDA levels on a fine mesh in VASP (50 atoms): 674 s on 32 vCPUs (AMD EPYC).", "HSE06 single point in VASP, 2 runs (50 atoms): 1,660 to 2,123 s each on 32 vCPUs (AMD EPYC, Intel Xeon).", "dielectric-dependent hybrid single point in VASP (50 atoms): 1,499 s on 32 vCPUs (AMD EPYC)."]}